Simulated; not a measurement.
{"formula": "CuCo4InSe8", "space_group": "F-43m", "property": "band gap", "method": {"name": "HSE06, without phonons or spin–orbit coupling, but for the values that name the coupling", "program": "dft", "known_error": "In our tests on eight compounds of Cr, Fe, Co or Ni without moments, HSE06's gap was always wider than the measured one, by 0.5 to 2.3 eV, about as much as it lay above plain r²SCAN's."}, "notes": ["If this gap lies between the filled and the empty d levels of Co, HSE06 may overstate it, since in pyrite it sets such levels over 1 eV farther apart than GW does (Zhang and Jiang, 2021, Front. Chem. 9, 747972).", "The change that spin–orbit coupling makes to the gap is from HSE06 made self-consistent with it."], "values": {"band_gap_eV": 0.88, "gap_type": "indirect", "valence_top_at": "Γ", "conduction_bottom_at": "X", "least_direct_gap_eV": 1.6, "least_direct_gap_at": "Γ", "band_gap_with_spin_orbit_eV": 0.73, "least_direct_gap_with_spin_orbit_eV": 1.45}, "structure": {"cell": {"a": 10.216}, "sites": [["Cu", "4a", 0, 0, 0], ["Co", "16e", 0.6277, 0.6277, 0.6277], ["In", "4c", 0.25, 0.25, 0.25], ["Se", "16e", 0.3935, 0.3935, 0.3935], ["Se", "16e", 0.8612, 0.8612, 0.8612]], "relaxed_in": "r²SCAN", "starting_structure": "a calculated one, made by putting other elements into a structure from the Materials Project or the Crystallography Open Database and relaxing it with the learned potential PET-OMat"}, "ground_state": {"method": "r²SCAN", "program": "dft", "energy_above_hull_meV_per_atom": 29, "band_gap_eV": 0.35, "magnetic_order": "none"}, "run_times": {"this_property": ["HSE06 single point with band energies (14 atoms, 4×4×4 k-mesh, bands at 1 k-point): 41 s on 16 vCPUs (AMD EPYC).", "HSE06 single point (14 atoms, 4×4×4 k-mesh): 62 s on 16 vCPUs (AMD EPYC).", "r²SCAN+SOC single point with band energies (14 atoms, 4×4×4 k-mesh, with a search for the band edges over many further k-points): 18 s on 16 vCPUs (AMD EPYC).", "HSE06+SOC single point with band energies (14 atoms, 4×4×4 k-mesh, bands at 1 k-point): 3.2 min on 32 vCPUs (AMD EPYC).", "Together these used 2.3 vCPU-hours."]}}